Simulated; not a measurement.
{"formula": "Ti12Sn3Sb", "space_group": "Pmmm", "property": "relaxed structure and formation energy", "method": {"name": "r²SCAN", "program": "dft", "known_error": "On alloys and other crystals with few anions or none in our tests, it missed measured formation enthalpies by 0.05 eV per atom and volumes by 1.5% on average. Its competing phases and elements may have used any of our builds. Put on one zero, their energies agreed within 0.13 meV per atom in nine of ten, but about one magnetic run in fifty ended in another state."}, "notes": ["A learned potential took the relaxation's first steps, and DFT finished it. No distortion of lower symmetry was looked for, except any that an order of spins or orbitals brings, so the crystal may be unstable against one.", "The values with spin–orbit coupling rest on a further run, with no atom moved and the spins started along c. All the others leave it out.", "The hull is built from a list of measured and predicted phases of these elements, in the same method. Most of those were relaxed by a learned potential and then loosely by DFT, which in a few left the potential's cell as it was.", "In our tests the cohesive energies of 22 transition metals missed by 0.4 eV per atom on average, and a compound carries its elements' errors in proportion.", "The states at the Fermi level are averaged over about 0.1 eV.", "A label such as Ti1 counts that element's sites, in the structure's order.", "The formation energy is relative to ω-Ti (lower in r²SCAN than its usual form), grey Sn and rhombohedral Sb.", "Our list of phases has no other structure of this formula, so none was compared.", "r²SCAN puts grey tin, the reference for Sn, about 0.1 eV per atom too far below white tin, the metal (against the real difference in Mehl et al., arXiv:2010.07168). So a metal's formation energy can be about 0.1 eV too high for each Sn atom, as our fit to measured intermetallics also finds, with a wide scatter. That changes its energy above the hull only where elemental Sn is a competing phase.", "r²SCAN can give a metal moments that are too large, or that the real one lacks, and can choose the wrong order."], "structure": {"cell": {"a": 5.261, "b": 5.26, "c": 10.522}, "sites": [["Ti", "2i", 0.2502, 0, 0], ["Ti", "2j", 0.2481, 0, 0.5], ["Ti", "2r", 0, 0.5, 0.1253], ["Ti", "2r", 0, 0.5, 0.3751], ["Ti", "4v", 0.5, 0.2494, 0.2502], ["Sn", "1f", 0.5, 0.5, 0], ["Sn", "2q", 0, 0, 0.2501], ["Sb", "1h", 0.5, 0.5, 0.5]], "relaxed_in": "r²SCAN", "before_relaxation": {"source": "a calculated one from the Alexandria database", "space_group": "Pmmm", "cell": {"a": 5.227, "b": 5.228, "c": 10.467}, "sites": [["Ti", "2i", 0.2496, 0, 0], ["Ti", "2j", 0.2492, 0, 0.5], ["Ti", "2r", 0, 0.5, 0.1237], ["Ti", "2r", 0, 0.5, 0.3734], ["Ti", "4v", 0.5, 0.2503, 0.2512], ["Sn", "1f", 0.5, 0.5, 0], ["Sn", "2q", 0, 0, 0.2503], ["Sb", "1h", 0.5, 0.5, 0.5]]}}, "values": {"formation_energy_eV_per_atom": -0.366, "energy_above_hull_meV_per_atom": 2, "cohesive_energy_eV_per_atom": 4.65, "band_gap_eV": 0.0, "states_at_fermi_level_per_eV_per_atom": 0.79, "unenhanced_sommerfeld_coefficient_mJ_per_K2_per_mol_of_atoms": 1.86, "density_g_per_cm3": 6.0, "volume_Å3_per_atom": 18.2, "magnetic_order": "ferromagnetic", "kind_of_order_is_decided_in_this_method": true, "net_moment_μB_per_formula_unit": 13.49, "formation_energy_with_spin_orbit_eV_per_atom": -0.366, "band_gap_with_spin_orbit_eV": 0.0, "states_at_fermi_level_with_spin_orbit_per_eV_per_atom": 0.78, "dimensions_of_bonding": 3, "is_polar": false, "nearest_neighbours_Å": {"Ti–Ti": 2.61, "Ti–Sb": 2.94, "Ti–Sn": 2.94}, "neighbours": {"Ti1 and Ti3": "10 Ti (2 at 2.63 to 2.64 and 8 at 3.22 Å) and 4 Sn at 2.94 Å", "Ti2 and Ti4": "10 Ti (2 at 2.61 to 2.65 and 8 at 3.22 Å), 2 Sn at 2.94 Å and 2 Sb at 2.94 to 2.95 Å", "Ti5": "10 Ti (1 at 2.62, 1 at 2.64 and 8 at 3.22 Å), 3 Sn at 2.94 Å and 1 Sb at 2.94 Å", "Sn1 and Sn2": "12 Ti at 2.94 Å [icosahedron]", "Sb": "12 Ti (8 at 2.94 and 4 at 2.95 Å) [icosahedron]"}, "lowest_mixture_of_other_formulas": [{"formula": "Ti3Sn", "space_group": "Pm-3n", "share_of_atoms": 0.75, "formation_energy_eV_per_atom": -0.344, "structure_is_by_analogy": true}, {"formula": "Ti3Sb", "space_group": "Pm-3n", "share_of_atoms": 0.25, "formation_energy_eV_per_atom": -0.444, "structure_is_from": "the Materials Project"}], "energy_above_that_mixture_meV_per_atom": 2}, "notes_on_the_results": {"notes": ["The relaxed crystal is itself among the listed phases, one from Alexandria."]}, "run_times": {"relaxation_and_ground_state": ["The learned potential PET-MAD, first guess at the structure, which DFT may not use (16 atoms): 11 s on 4 vCPUs (AMD EPYC).", "r²SCAN single point, 2 runs (16 atoms): 21 s (180 k-points, light settings) and 23 s (36 k-points, spin-polarised) on 4 vCPUs (AMD EPYC).", "r²SCAN single point, 48 runs (spin-polarised): from 19 s (16 atoms, 180 k-points, light settings) to 3.2 min (32 atoms, 108 k-points, light settings) on 16 vCPUs (AMD EPYC), summing to 43 min.", "r²SCAN relaxation, 4 runs (spin-polarised): from 47 s (16 atoms, 144 k-points, 6 steps) to 4.5 min (32 atoms, 64 k-points, 10 steps) on 16 vCPUs (AMD EPYC), summing to 8.8 min.", "r²SCAN single point, 4 runs (16 atoms, 180 k-points, spin-polarised, light settings): 56 s to 6.7 min each on 16 vCPUs (AMD EPYC), summing to 12 min.", "r²SCAN single point with band energies (16 atoms, 320 k-points, bands at 162 k-points, spin-polarised): 50 s on 16 vCPUs (AMD EPYC).", "r²SCAN single point with density of states (16 atoms, 64 k-points, 512-point k-mesh for the density of states, spin-polarised): 36 s on 16 vCPUs (AMD EPYC).", "r²SCAN+SOC single point with density of states (16 atoms, 64 k-points, 512-point k-mesh for the density of states): 2.0 min on 16 vCPUs (AMD EPYC).", "Together these used 18 vCPU-hours."]}}